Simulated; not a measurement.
{"formula": "LaIrGa4", "space_group": "Cmcm", "property": "plasma frequency and Fermi velocity", "method": {"name": "r²SCAN", "program": "The DFT code and BoltzTraP2 26.3.1", "known_error": "In our tests on 28 metals, its plasma frequencies missed the measured ones by 13% in the median and were mostly too high, most of all in the magnets Fe and FeSn, at 1.7 and 2.6 times the measured."}, "notes": ["BoltzTraP2 interpolated the bands from 168 irreducible k-points. The sums over the Fermi surface are at 300 K, without spin–orbit coupling. The plasma frequency is Drude's, unscreened. All electrons are taken to have one mean free path λ, which isn't calculated. Correlations that make electrons heavier are left out."], "values": {"plasma_frequency_eV": 4.27, "rms_fermi_velocity_1e5_m_per_s": 6.69, "resistivity_times_mean_free_path_1e-16_ohm_m2": 19.0, "lowest_plasma_frequency_eV": 2.93, "highest_plasma_frequency_eV": 5.37, "resistivity_times_mean_free_path_along_best_axis_1e-16_ohm_m2": 11.7, "resistivity_times_mean_free_path_along_worst_axis_1e-16_ohm_m2": 36.1}, "structure": {"cell": {"a": 4.304, "b": 16.098, "c": 6.661}, "sites": [["La", "4c", 0, 0.3819, 0.25], ["Ir", "4c", 0, 0.7207, 0.25], ["Ga", "4a", 0, 0, 0], ["Ga", "4c", 0, 0.5696, 0.25], ["Ga", "8f", 0, 0.1865, 0.0528]], "relaxed_in": "r²SCAN", "starting_structure": "a calculated one from the Alexandria database"}, "ground_state": {"method": "r²SCAN", "program": "dft", "energy_above_hull_meV_per_atom": 49, "magnetic_order": "none"}, "notes_on_the_results": {"notes": ["The plasma frequency is 5.37 eV along a, 4.15 along c and 2.93 along b, with a root mean square of 4.27. On their own k-mesh, these sums have 0.30 states per eV and atom at the Fermi level.", "The resistivity times λ is 11.7 × 10⁻¹⁶ Ω m² along a, 22.3 along c and 36.1 along b, with a harmonic mean of 19.0."]}, "run_times": {"this_property": ["r²SCAN single point with band energies, 3 runs (12 atoms, 200 k-points): from 9 s (bands at 80 k-points) to 22 s (bands at 320 k-points) on 16 vCPUs (AMD EPYC), summing to 44 s.", "BoltzTraP2, band interpolation and Boltzmann transport, 2 runs (12 atoms, 5 bands): 5 s (80 irreducible k-points) and 5 s (168 irreducible k-points) on 4 vCPUs (AMD EPYC).", "Together these used 12 vCPU-minutes."]}}